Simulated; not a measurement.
{"formula": "Cu3Mn3O8", "space_group": "P4_332", "property": "magnetic ground state among collinear orders", "method": {"name": "r²SCAN+U (U = 1.7 eV on Mn)", "program": "dft", "known_error": "On oxides and halides with a U in our tests, it told rightly whether a magnet has a net moment or is an antiferromagnet in 158 of 184, missed measured ordered moments by 0.3 μB on average, and gave an order to 10 of 11 that really have none. Its competing phases and elements may have used any of our builds. Put on one zero, their energies agreed within 0.13 meV per atom in nine of ten, but about one magnetic run in fifty ended in another state."}, "notes": ["The moments are spins alone, and a site's is that within a sphere whose radius is about 0.4 of its atom's shortest bond.", "A label such as Cu1 counts that element's sites, in the structure's order.", "r²SCAN binds monovalent Cu in oxides too weakly against divalent Cu and the metal, by about 0.1 eV for each Cu atom in our test against measurement. So it makes Cu₂O unstable against CuO and Cu, though the real one is stable."], "caution": "Some of these results are doubtful; see the notes after them.", "structure": {"cell": {"a": 8.297}, "sites": [["Cu", "4a", 0.125, 0.125, 0.125], ["Cu", "8c", 0.5052, 0.5052, 0.5052], ["Mn", "12d", 0.125, 0.6216, 0.6284], ["O", "8c", 0.365, 0.365, 0.365], ["O", "24e", 0.1022, 0.8747, 0.1081]], "relaxed_in": "r²SCAN+U (U = 1.7 eV on Mn)", "starting_structure": "a calculated one from the Materials Project"}, "values": {"magnetic_order": "ferrimagnetic", "kind_of_order_is_decided_in_this_method": true, "net_moment_μB_per_formula_unit": 8.0, "magnetisation_T": 0.65, "site_moments_μB": {"Cu1": -0.61, "Cu2": -0.35, "Mn": [2.96, 2.88], "O1": -0.08, "O2": [-0.07, -0.14]}, "list_of_orders": [{"order": "the ground state's order (spins opposed in none of the Mn–Mn pairs at 2.89 Å, all of the Cu1–Mn pairs at 2.91 Å and none of the Mn–Mn pairs at 2.92 Å)", "energy_meV_per_magnetic_atom": -30}, {"order": "parallel spins on Cu1 and Mn with Cu2 opposed", "energy_meV_per_magnetic_atom": 0}, {"order": "spins opposed in half of the Mn–Mn pairs at 2.89 Å, half of the Cu1–Mn pairs at 2.91 Å and none of the Mn–Mn pairs at 2.92 Å", "energy_meV_per_magnetic_atom": 4.4}, {"order": "spins opposed in all of the Mn–Mn pairs at 2.89 Å, all of the Cu1–Mn pairs at 2.91 Å and all of the Mn–Mn pairs at 2.92 Å", "energy_meV_per_magnetic_atom": 19.3}]}, "ground_state": {"method": "r²SCAN+U", "program": "dft", "energy_above_hull_meV_per_atom": 16}, "notes_on_the_results": {"notes": ["By their coarse meshes of k-points, the list's energies can be several meV off.", "Spins are parallel out to 2.91 Å, and opposed in all of the Cu1–Mn pairs at 2.95 Å. That leaves out the Cu atoms with smaller moments.", "This is the lowest state found from 22 collinear starts. The list's distances and energies, per magnetic atom, are from rougher runs with fewer k-points, on the structure relaxed from parallel spins. With the two compared states relaxed and with the full k-points, this state lies 31 meV per magnetic atom below the state whose large Cu and Mn spins are parallel. The list leaves out further states, from +5.2 up. The atoms that count as magnetic here are 1/3 of the Cu and all of the Mn.", "In its magnetic order, a distortion strains the crystal by up to 2.3% and shifts atoms by up to 0.10 Å, which is averaged out in the structure that is given. Before that averaging, Cu1 has 6 O (2 at 2.01, 2 at 2.03 and 2 at 2.24 Å); 1/3 of Mn has 6 O (2 at 1.89, 2 at 1.95 and 2 at 1.98 Å) and 2/3 has 6 O at 1.91 to 1.98 Å.", "The electrons with a U may settle in several states, and this is the lowest that a search found in this cell. A run that starts from free atoms' orbitals, with high parallel spins, ends instead in a metal. That lies 5 meV per atom above the lowest state that a search of the orbitals finds, with both on a starting guess that a learned potential had relaxed and DFT hadn't.", "The crystal has moments on Cu, which has no U, and in our tests on such compounds so narrow a gap in r²SCAN+U was typically a seventh of HSE06's."]}}